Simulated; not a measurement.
{"formula": "AgAlTe2", "space_group": "I-42d", "property": "relaxed structure and ground state", "method": {"name": "PBE", "program": "VASP 6.6.1", "in_general": "The crystal is relaxed with density functional theory in VASP, a plane-wave PAW code, using PBE, a GGA functional, with spin. DFT starts from a learned potential's guess (PET-MAD or PET-OMat) where that lies near the starting structure, and from the starting structure too where the guess goes far. A few collinear magnetic orders are tried wherever a moment survives, and the relaxation keeps the starting symmetry unless such an order lowers it. All this is at 0 K, for perfectly ordered crystals, without zero-point energy, spin–orbit coupling, a Hubbard U or long-range dispersion forces. VASP gives the energies, forces and stresses, and our own optimiser moves the atoms and the cell, with the stress corrected for the finite cutoff.", "caveats": ["Spin–orbit coupling, which is left out, may narrow this gap. In our tests on 257 tellurides, pooled over methods from PBE and r²SCAN to hybrids and G₀W₀, it took 0.2 eV off the gap in the median, and up to 0.6."]}, "values": {"volume_Å3_per_atom": 31.42, "density_g_per_cm3": 5.15, "formation_energy_eV_per_atom": -0.358, "band_gap_eV": 1.04, "least_direct_gap_eV": 1.04, "magnetic_order": "none"}, "structure": {"cell": {"a": 6.41, "c": 12.234}, "sites": [["Ag", "4a", 0, 0, 0], ["Al", "4b", 0, 0, 0.5], ["Te", "8d", 0.2705, 0.25, 0.125]], "relaxed_in": "PBE", "starting_structure": "a measured one from the Crystallography Open Database", "before_relaxation": {"space_group": "I-42d", "cell": {"a": 6.296, "c": 11.83}, "sites": [["Ag", "4a", 0, 0, 0], ["Al", "4b", 0, 0, 0.5], ["Te", "8d", 0.26, 0.25, 0.125]]}}, "measured": ["Measured at an unlisted temperature: a = 6.296 Å and c = 11.830 Å (Hahn et al., Zeitschrift für anorganische und allgemeine Chemie, 1953; COD 1509169). The relaxed volume is 7.2% larger. In the measured cell, the relaxed fractional coordinates put every atom within 0.07 Å of its measured place."], "notes_on_the_results": {"notes": ["Relaxed AgAlTe₂: space group I-42d, 8 atoms in the primitive cell, 31.42 Å³ per atom, 5.15 g/cm³", "Neighbours: Ag has 4 Te at 2.81 Å [AgTe₄ tetrahedron, angles 107 to 114°]. Al has 4 Te at 2.66 Å [AlTe₄ tetrahedron]. Te has 2 Al at 2.66 Å and 2 Ag at 2.81 Å.", "Formation energy: −0.358 eV per atom, from fcc Ag (space group Fm-3m), fcc Al (space group Fm-3m) and trigonal Te (space group P3_121).", "Magnetism: no moments survive from a start with parallel spins.", "Band gap (PBE): 1.04 eV, direct, at Γ. Spin–orbit coupling, which is left out, may narrow this gap. In our tests on 257 tellurides, pooled over methods from PBE and r²SCAN to hybrids and G₀W₀, it took 0.2 eV off the gap in the median, and up to 0.6."]}, "run_times": {"this_calculation": ["VASP, PBE single point, 2 runs (8 atoms): 18 s (75 k-points) and 26 s (3×3×3 k-mesh, spin-polarised, light settings) on 16 vCPUs (AMD EPYC).", "The learned potential PET-OMat, finite-difference Hessian to precondition DFT's relaxation (8 atoms): 12 s on 4 vCPUs (AMD EPYC).", "VASP, PBE relaxation (8 atoms, 3×3×3 k-mesh, 2 steps): 23 s on 16 vCPUs (AMD EPYC).", "VASP, PBE single point with band energies (8 atoms, 36 k-points, bands at 42 k-points): 40 s on 16 vCPUs (Intel Xeon).", "Together these used 29 vCPU-minutes."]}}